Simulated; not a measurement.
{"formula": "AgSbSeS", "space_group": "R3m", "property": "refractive index and optical absorption", "method": {"name": "r²SCAN+rVV10 by independent particles, moved to HSE06's gap, without excitons, local fields, phonons or spin–orbit coupling", "program": "dft", "known_error": "In our tests on 54 crystals with direct gaps over 1.2 eV, it missed the refractive index measured below the gap by 3% on average, while Abbe numbers were about a quarter too high, and absorption near the edge was often only half the measured."}, "notes": ["If p, d or f levels of Sb form a band edge, spin–orbit coupling mixes them, which can brighten a weak or forbidden transition, though not one that parity forbids, and can shrink the spread between polarisations.", "The onsets share the error of HSE06's gap. In our tests on 80 compounds of Cu or Ag, HSE06 missed the measured gap by 0.35 eV on average, and was usually too narrow.", "The remaining notes are on the crystal's structure and ground state.", "r²SCAN+rVV10 puts Cu's and Ag's filled d levels too high, so such a compound's gap is typically 0.6 to 1.1 eV too narrow, and can close.", "With spin–orbit coupling a gap in r²SCAN+rVV10 is usually too narrow, so it needn't be nearer the real one than the gap without."], "caution": "Some of these results are doubtful; see the notes after them.", "values": {"refractive_index_at_long_wavelengths": 3.13, "electronic_permittivity": 9.81, "refractive_index_at_589_nm": 4.77, "refractive_index_at_589_nm_by_polarisation": {"across c": 5.29, "along c": 3.52}, "birefringence_at_long_wavelengths": 0.446, "birefringence_at_589_nm": 1.769, "abbe_number": null, "onset_of_direct_absorption_at_1_per_μm_eV": 1.93, "onset_above_band_gap_eV": 0.3, "onset_of_direct_absorption_at_10_per_μm_eV": 2.11, "direct_absorption_at_589_nm_per_μm": 9.8, "efficiency_of_an_ideal_solar_cell_0.5_μm_thick_by_direct_absorption_percent": 19.6}, "structure": {"cell": {"a": 4.585, "c": 17.434}, "sites": [["Ag", "3a", 0, 0, 0], ["Sb", "3a", 0, 0, 0.4993], ["Se", "3a", 0, 0, 0.3542], ["S", "3a", 0, 0, 0.8477]], "relaxed_in": "r²SCAN+rVV10", "starting_structure": "a calculated one from the Alexandria database"}, "ground_state": {"method": "r²SCAN+rVV10", "program": "dft", "energy_above_hull_meV_per_atom": 124, "magnetic_order": "none"}, "notes_on_the_results": {"notes": ["Every transition is moved up by 0.50 eV, which makes the least direct gap 1.88 eV, as in HSE06. The band gap in HSE06 is 1.63 eV, and without phonons nothing is absorbed between the two.", "The transition across r²SCAN+rVV10's least direct gap, at Γ, is weak: its Kane energy 2|p|²/m is 0.50 eV, as a mean over polarisations (0.09 across c and 1.3 along c). Several states lie at each end, and the Kane energy is summed over those at one end. The first transition at that point whose mean Kane energy is 1 eV or more lies 0.64 eV higher.", "Some polarisation reaches 1 per μm at 1.89 eV, and at 2.04 eV all of them do, a spread of 0.15 eV. By axis, it is first reached at 2.04 eV across c and 1.89 eV along c.", "Up to 9 eV, the mean ε₂, smoothed by 0.1 eV, has peaks of 15 at 2.7 eV, 9.0 at 4.2 eV, 9.4 at 5.2 eV and 7.7 at 7.5 eV.", "Light of 589 nm lies above the direct gap, so the index there is the real part of a complex one, which we haven't tested and which can change fast with the wavelength. The mean index rises by 0.3072 from 656 to 486 nm, for an Abbe number of 12.3, which doesn't count, since the crystal absorbs at or near those wavelengths.", "Sunlight (AM1.5G) offers 24.5 mA/cm² above the band gap of 1.63 eV, of which a film 500 nm thick on a mirror, with no reflection at its front, absorbs 16.1 by direct transitions. With only the radiative loss of a perfect absorber with that gap, a film's efficiency would be 19.6%.", "Spin–orbit coupling, which is left out, narrows the least direct gap by 0.32 eV, and may move the onsets by as much. The absorption at 589 nm could then be much stronger. A solar cell's efficiency could be far from this one.", "The remaining notes are on the crystal's structure and ground state.", "Another structure of this formula, one from the Materials Project in space group P4/mmm, lies 33 meV per atom below the crystal."]}, "run_times": {"this_property": ["HSE06 single point with band energies (4 atoms, 196 k-points, bands at 5 k-points): 23 s on 16 vCPUs (AMD EPYC).", "r²SCAN+rVV10 single point with independent-particle optics (4 atoms, 196 k-points, 48 bands, k·p interpolation between the k-points): 18 s on 4 vCPUs (AMD EPYC).", "r²SCAN+rVV10 single point with independent-particle optics (4 atoms, 196 k-points, 1 k-point for the optics, 7 empty bands): 19 s on 4 vCPUs (AMD EPYC).", "Together these used 8.6 vCPU-minutes."]}}